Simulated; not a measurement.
{"formula": "Li6PuO6", "space_group": "R-3m", "property": "refractive index and optical absorption", "method": {"name": "r²SCAN by independent particles, moved to HSE06's gap, without excitons, local fields, phonons or spin–orbit coupling", "program": "dft", "known_error": "In our test on PbTe, whose gap spin–orbit coupling nearly closes, this method falsely made it a solar cell of 28% efficiency."}, "notes": ["Spin–orbit coupling, which is left out, splits a partly filled f shell, and may change the gap and this spectrum markedly.", "The onsets share the error of HSE06's gap. We have no test on such magnets, and in our tests on four magnetic dioxides of actinides HSE06 missed the measured gap by 0.3 eV on average.", "The remaining notes are on the crystal's structure and ground state.", "A partly filled 5f shell has several states in r²SCAN, and a calculation can end in one that is up to 0.1 eV per atom above the lowest, with another gap and another ranking of the magnetic orders.", "r²SCAN puts the filled 5f levels of plutonium too high and the empty ones too low, so the real gap may be much wider than r²SCAN's, as it was by 1.5 to 2 eV in our tests of three dioxides.", "The ground state's two gaps alone don't show whether spin–orbit coupling has inverted the bands.", "With spin–orbit coupling a gap in r²SCAN is usually too narrow, unless the bands are inverted, so it needn't be nearer the real one than the gap without.", "r²SCAN can choose the wrong magnetic order, or give one to a crystal that really has none."], "caution": "Some of these results are doubtful; see the notes after them.", "structure": {"cell": {"a": 8.313, "c": 7.342}, "sites": [["Li", "18f", 0.3531, 0, 0], ["Pu", "3a", 0, 0, 0], ["O", "18h", 0.1228, 0.8772, 0.1474]], "relaxed_in": "r²SCAN", "starting_structure": "a calculated one, made by putting other elements into a structure from the Materials Project or the Crystallography Open Database and relaxing it with the learned potential PET-OMat"}, "values": {"refractive_index_at_long_wavelengths": 1.82, "electronic_permittivity": 3.31, "refractive_index_at_589_nm": 1.86, "refractive_index_at_589_nm_by_polarisation": {"across c": 1.9, "along c": 1.79}, "birefringence_at_long_wavelengths": 0.099, "birefringence_at_589_nm": 0.111, "abbe_number": 25, "onset_of_direct_absorption_at_1_per_μm_eV": 3.54, "onset_above_band_gap_eV": 0.63, "onset_of_direct_absorption_at_10_per_μm_eV": 4.58, "direct_absorption_at_589_nm_per_μm": 0, "efficiency_of_an_ideal_solar_cell_0.5_μm_thick_by_direct_absorption_percent": 0.5}, "ground_state": {"method": "r²SCAN", "program": "dft", "energy_above_hull_meV_per_atom": 1, "magnetic_order": "antiferromagnetic"}, "notes_on_the_results": {"notes": ["Spin–orbit coupling takes much of r²SCAN's gap, so this spectrum, which lacks it, may be far from the real one.", "Every transition is moved up by 2.02 eV, which makes the least direct gap 2.94 eV, as in HSE06. The band gap in HSE06 is 2.90 eV, and without phonons nothing is absorbed between the two.", "The transition across r²SCAN's least direct gap is forbidden or nearly so: its Kane energy 2|p|²/m is under 0.01 eV. The first transition at that point whose mean Kane energy is 1 eV or more lies 2.49 eV higher.", "Direct absorption that is under 1 per μm, but can still matter in a thick piece, begins at the least direct gap of 2.94 eV.", "Some polarisation reaches 1 per μm at 3.53 eV, but from 3.61 to 3.81 eV none does, and only at 3.83 eV do they all. By axis, it is first reached at 3.53 eV across c and 3.82 eV along c. In between, the strongest absorption falls back to 0.10 per μm, at 3.78 eV.", "Up to 10 eV, the mean ε₂, smoothed by 0.1 eV, has 5 peaks, of which the lowest in energy and the most prominent are 1.9 at 4.8 eV, 2.3 at 5.6 eV, 4.8 at 6.7 eV and 4.0 at 7.4 eV.", "Sunlight (AM1.5G) offers 2.4 mA/cm² above the band gap of 2.90 eV, of which a film 500 nm thick on a mirror, with no reflection at its front, absorbs 0.2. With only the radiative loss of a perfect absorber with that gap, a film's efficiency would be 0.5%. That is as uncertain as the absorption near the edge.", "The shift exceeds the gap that it corrects, so the strength of the absorption near the edge is uncertain. Where that absorption is strong, the index is uncertain too, even at long wavelengths. In a magnet one shift for all transitions is crude, and those within an ion's own shell, which colour many such crystals, are missing. With Pu, spin–orbit coupling could lower the edge by anything from almost nothing to about 1.2 eV, and no value from this spectrum is corrected for that. If p, d or f levels of Pu form a band edge, spin–orbit coupling mixes them, which can brighten a weak or forbidden transition, though not one that parity forbids, and can shrink the spread between polarisations. r²SCAN misplaces the f levels of Pu, so the transitions from or to them are unreliable.", "A weaker band lies below the main absorption, and the onset at 1 per μm may be either's.", "The remaining notes are on the crystal's structure and ground state.", "The ground state's moments on plutonium are the spins alone, without the orbital moments that spin–orbit coupling brings. The real moments on plutonium, and their order, may be quite different, or they may vanish."]}, "run_times": {"this_property": ["HSE06 single point with band energies, 2 runs (26 atoms, 3×3×3 k-mesh, bands at 4 k-points, spin-polarised): 5.1 to 7.4 min each on 16 vCPUs (AMD EPYC).", "PBEsol+U single point, 2 runs (26 atoms, 9 k-points, spin-polarised): 5 to 6 s each on 4 vCPUs (AMD EPYC).", "PBEsol+U search for the lowest filling of the orbitals (26 atoms, 9 k-points, spin-polarised, light settings): 63 s on 4 vCPUs (AMD EPYC).", "r²SCAN single point with independent-particle optics, 2 runs (26 atoms, 175 k-points, spin-polarised): 28 s (1 k-point for the optics, 57 empty bands) and 8.0 min (92 empty bands, k·p interpolation between the k-points) on 16 vCPUs (AMD EPYC).", "Together these used 5.7 vCPU-hours."]}}